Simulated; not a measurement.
{"formula": "NaPuVBr6", "space_group": "P-31c", "property": "magnetic ordering temperature, exchange couplings and magnons", "method": {"name": "r²SCAN+U (U = 1 eV on Pu and 1 eV on V) fit to collinear orders' energies, with a classical Monte Carlo", "program": "The DFT code and UppASD 6.0.2", "known_error": "On oxides and fluorides with a U it was mostly too low, and came within a quarter of the measured ordering temperature for 7 of 9 in our first test but only 1 of 11 in a second, where it gave 0.1 to 2 times the measured one, and it was far too high for a ferromagnetic iodide."}, "notes": ["The couplings are from the energies of collinear orders, with the relaxed crystal held. 12 runs were made, in cells of up to 36 atoms. The k-meshes have 8 to 32 points. The order's distortion, which is averaged out of the structure, is left out of these runs too. It lowers the calculated order, so the model can understate that order's stability and its ordering temperature.", "The Curie–Weiss temperature is much rougher than an ordering temperature, and can have the wrong sign where couplings compete.", "With a U the couplings and magnons may still be too strong. Classical spins order too low, which can hide that in the temperature.", "The remaining notes are on the crystal's structure and ground state.", "In our tests on five chlorides and bromides, the gap in r²SCAN with a U was up to 1.5 eV too narrow.", "r²SCAN+U can choose the wrong magnetic order, or give one to a crystal that really has none."], "caution": "Some of these results are doubtful; see the notes after them.", "values": {"neel_temperature_K": null}, "structure": {"cell": {"a": 7.063, "c": 13.06}, "sites": [["Na", "2b", 0, 0, 0], ["Pu", "2c", "1/3", "2/3", 0.25], ["V", "2d", "2/3", "1/3", 0.25], ["Br", "12i", 0.0241, 0.3628, 0.6303]], "relaxed_in": "r²SCAN+U (U = 1 eV on Pu and 1 eV on V)", "starting_structure": "a calculated one from the Alexandria database"}, "ground_state": {"method": "r²SCAN+U", "program": "dft", "energy_above_hull_meV_per_atom": 17, "magnetic_order": "antiferromagnetic"}, "notes_on_the_results": {"notes": ["Because of the f moments of Pu, none of the figures below is given as a value.", "They are fitted to E = −Σ J e·e over pairs of unit vectors, so a positive J favours parallel spins. There are 7 couplings, out to 8.2 Å, which take in those of longer bonds. Of the couplings, 3 are too small to tell from none, and taken as none. The fit misses the energies by 0.03 meV per spin, where those energies span 3.5 meV per spin. The spins are Pu 5.0 and V 3.0 μB, by the orders' net moments. Spin–orbit coupling is left out, and the functional describes the f moments of Pu badly, so what follows may be far from the truth.", "The chief couplings in meV, each with the first atom's number of such neighbours and how their spins lie: Pu–V −0.53 (3 at 4.08 Å, 67% opposed), +0.03 (2 at 6.53 Å, parallel), +0.96 (3 at 8.16 Å, parallel); V–V +0.05 (6 at 7.70 Å, 67% opposed).", "All of one atom's couplings add up to: Pu +3.47, V +3.38 meV. In such a sum each counts as positive where it favours this order. In the model, parallel spins lie 0.98 meV per spin above this order, with the structure held.", "In the model this order is stable against every small turn, so no spiral, canting or other order lies lower.", "In a classical Monte Carlo (UppASD) it orders at 6.2 K, against 13 K in mean field. In one direction its order has next to no stiffness, since its layers or chains are hardly coupled or since couplings cancel, and a lone layer or chain of such spins never quite orders. So the Monte Carlo's figure is only an estimate: the temperature at which the order spreads across the finite sample that was simulated, or across one of its layers. Whether and where the real crystal orders would depend on its anisotropy and on quantum fluctuations, which are left out. The Curie–Weiss temperature is +4.8 K for these classical spins.", "Magnons, by UppASD's linear spin-wave theory without anisotropy: their band is 3.7 meV wide, and long waves travel at 0.78 km/s in the fastest direction and 0.05 in the slowest. But the long waves depend too much on distant couplings for that to be given as a value.", "With the same couplings, quantum spins that all had one S would have mean-field and Curie–Weiss temperatures (S + 1)/S times as large as these classical ones. But the model's moments differ in size, and if the real spins do too, no such factor holds.", "The remaining notes are on the crystal's structure and ground state.", "The ground state's moments on plutonium are the spins alone, without the orbital moments that spin–orbit coupling brings. The real moments on plutonium, and their order, may be quite different, or they may vanish.", "An order of the f orbitals strains the crystal by up to 0.3%, which is averaged out in the structure that is given.", "The ground state's band edges weren't searched for again with spin–orbit coupling, so its gap with that may be too wide."]}, "run_times": {"this_property": ["r²SCAN+U single point, 7 runs (36 atoms, 8 k-points, spin-polarised): 43 s to 2.0 min each on 16 vCPUs, summing to 8.8 min.", "r²SCAN+U single point, 5 runs (18 atoms, 32 k-points, spin-polarised): 3.9 to 7.8 min each on 4 vCPUs (Intel Xeon), summing to 27 min.", "UppASD, classical Heisenberg Monte Carlo temperature scan with the model's ground state and spin waves (8 spins and 44 couplings per cell, supercells of some thousands of spins): 24 s on 16 vCPUs (Intel Xeon).", "Together these used 4.3 vCPU-hours."]}}